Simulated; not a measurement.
{"formula": "Tl2O3", "space_group": "R-3c", "property": "electric field gradients and quadrupole couplings", "method": {"name": "r²SCAN", "program": "dft", "known_error": "In our tests on 74 crystals, 83 quadrupole couplings of various elements lay typically 10% from the measured ones, and within 25% four times in five, though small ones can be far off."}, "notes": ["The gradients are for atoms at rest. Vzz is the tensor's principal value of largest size. A coupling is the size of eQVzz/h, for the isotope's tabulated quadrupole moment Q (Stone, IAEA, INDC(NDS)-0833, 2021).", "Spin–orbit coupling is left out, which can move the gradients at and beside Tl. In our tests it moved some heavy elements' by next to nothing, and Bi's in Bi₂Se₃ by over half.", "We haven't compared a gradient at Tl with measurement, so the known error doesn't cover it."], "caution": "Some of these results are doubtful; see the notes after them.", "values": {"sites": {"Tl": {"Vzz_1e21_V_per_m2": 12.5, "asymmetry": 0.0}, "O": {"Vzz_1e21_V_per_m2": -5.97, "asymmetry": 0.53, "Vzz_axis": "at 85° to its shortest bond (to Tl)", "isotope": "17O", "quadrupole_coupling_size_MHz": 3.69, "highest_NQR_line_MHz": 1.06}}}, "structure": {"cell": {"a": 5.782, "c": 14.912}, "sites": [["Tl", "12c", 0, 0, 0.1384], ["O", "18e", 0.2927, 0, 0.25]], "relaxed_in": "r²SCAN", "starting_structure": "a calculated one from the Materials Cloud three-dimensional crystals database, as copied in the data set Massive Atomic Diversity"}, "ground_state": {"method": "r²SCAN", "program": "dft", "energy_above_hull_meV_per_atom": 23, "magnetic_order": "none"}, "notes_on_the_results": {"notes": ["By Löwdin's projections, O's p orbital along the axis of Vzz holds 1.74 electrons, and the two across it 1.58 each on average. These counts move charge from anions to cations, so they compare only between sites with like neighbours, and to about 0.03 electron. In our tests an imbalance of under 0.2 electron followed the gradient poorly.", "At Tl, a coarser mesh of k-points may change the gradient by up to a quarter, or by 0.04 × 10²¹ V/m² where it is small.", "The remaining notes are on the crystal's structure and ground state.", "The crystal lies 23 meV per atom above another structure of this formula, a measured one (COD 1535188) in space group Ia-3.", "The ground state's bands, in r²SCAN, touch or overlap only slightly, and that functional can close a real gap.", "Spin–orbit coupling takes the ground state's density of states at the Fermi level from 0.04 to 0.00 per eV per atom."]}, "run_times": {"this_property": ["r²SCAN single point with electric field gradients, 2 runs (10 atoms): 8 s (11×11×11 k-mesh) and 10 s (14×14×14 k-mesh) on 16 vCPUs (AMD EPYC).", "r²SCAN single point (10 atoms, 9×9×9 k-mesh): 19 s on 4 vCPUs (AMD EPYC).", "Together these used 6.1 vCPU-minutes."]}}